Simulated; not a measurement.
{"fragment": "NH", "formula": "HN", "face": "Rh(211)", "about": "Part of a network of reactions for the thermal atomic layer deposition of Rh on itself. The slab was cut from the crystal at rev-vdW-DF2's lattice (a = 3.811 Å), and is 8.4 Å thick, with its lowest 50% of atoms held. It has (111) terraces three atoms wide, between (100) steps. In rev-vdW-DF2's tests of this slab with Cl, CO and an adatom, a finer k-mesh than the energies' moved an energy of adsorption by up to 0.02 eV (1.3%), a wider cell (where the site was the same) by 0.006 eV (0.4%), and more held layers by 0.03 eV (1.7%), where the percentages are of those energies' mean size. The clean slab has no moment in rev-vdW-DF2, but r²SCAN+rVV10 has a magnetic state that is 2 meV an atom lower, which isn't used.", "method": "Plane-wave PAW DFT. rev-vdW-DF2 made the structures and vibrations, from starts that learned potentials proposed, and r²SCAN+rVV10, optB88-vdW and RPBE are single points on those structures. optB88-vdW is close kin to rev-vdW-DF2, so their agreement shows little, and RPBE has no dispersion, so it binds large fragments too weakly. A star marks what is adsorbed. Each fragment is alone in its cell on a clean face, where a film that grows is crowded and rough. Energies are electronic, with no zero-point energy unless they say so. The slab is Rh72, with its lowest 36 atoms held, in a cell of 1.07 nm² by 22.5 Å, with a dipole correction. Its k-mesh is 2×2 shifted for structures and 3×3 for energies, which are extrapolated from a Gaussian smearing of 0.2 eV. Each energy had a search for lower electronic states. rev-vdW-DF2's also tested for a magnet, and the other methods have spin only where it found one. Free molecules and solids were relaxed in rev-vdW-DF2 too, in cells and meshes of their own, and each method has one cutoff for them and the slab. Atoms count as bonded within 1.22 times the sum of their covalent radii plus 0.1 Å, and hollows of different stacking aren't told apart. Wavenumbers are with the slab held still, so by the reduced mass the stretch of a bond to one of its atoms is too low, by up to about half where that atom is much the lighter.", "search": "The learned potential PET-MAD relaxed 32 starts, which were made by docking it at random sites. It then tried 16 changes to the lowest. Another learned potential relaxed 48 more starts. DFT relaxed 3 of the proposed structures.", "known_errors": ["Against 9 binding energies of H, O and small molecules on Ru, Rh and Ir, derived from measurements, the mean absolute error was 0.33 eV (29% of the mean size) in rev-vdW-DF2, 0.49 (43%) in r²SCAN+rVV10, 0.33 (29%) in optB88-vdW and 0.29 (25%) in RPBE. In rev-vdW-DF2, all of them were too strong. RPBE's error is mostly that of NH₃ and two alkanes, which it binds too weakly or not at all. In rev-vdW-DF2, 7 differences between them of over 0.2 eV (0.61 on average) were 25% off, and 100% had the right sign. So rev-vdW-DF2 missed our pass mark (0.2 eV and 25%, with differences under 50% off and 85% right in sign). Trends between faces are barely tested. No measured case had a halogen, a precursor or a large ligand, or was on Mo or a compound.", "A random 75 early fragments were searched again, about three times as hard and from another seed. In rev-vdW-DF2 that found a state over 0.1 eV lower (3% of a mean formation energy) in 6 of them, by at most 0.8 eV. The larger ones among them had had about 50 to 65 starts on PET-MAD, where later ones have 112."], "formation_energy_eV": {"reaction": "NH3(g) → NH* + H2(g)", "rev-vdW-DF2": -0.24, "r²SCAN+rVV10": -0.26, "optB88-vdW": -0.23, "RPBE": 0.25, "range": "0.51 eV, 208% of their mean size (0.03 eV without RPBE)", "signs": "differ, but only by RPBE's"}, "in_rev-vdW-DF2": {"bonded": "N to 3 Rh", "bonds_to_the_slab_Å": {"N1–Rh(s)": [1.97, 1.97, 2.0]}, "own_bonds_Å": {"N1–H2": 1.03}, "bader_charge_e": -0.52, "bader_charges_e": {"N1": -0.92, "H2": 0.4}, "work_function_eV": {"clean": 5.15, "with_it": 4.89}, "d_band_centre_of_the_bonded_atoms_when_clean_eV": -1.68, "largest_move_of_a_slab_atom_Å": 0.1, "wavenumbers_cm-1": "390 423 516 682 719 3325", "poses_and_their_eV_above_it_on_the_structures_mesh": [["N to 3 Rh", 0.0], ["N to 4 Rh", 0.16], ["N to 3 Rh", 0.21]], "structure_Å": "N1 0.00 0.00 0.95; H2 -0.21 -0.26 1.92; Rh(s) -0.76 -0.94 -0.64; Rh(s) 1.76 -0.08 0.07; Rh(s) -0.43 1.70 0.07"}, "run_times": ["a search for a fragment's poses with the learned potential PET-MAD (74 atoms): 87 s on 16 vCPUs (AMD EPYC).", "relaxations with a learned potential, and not DFT (74 atoms): 4 s on one shared H100.", "rev-vdW-DF2 relaxation of a slab, 4 runs (72 to 74 atoms): 34 to 68 s each on 16 vCPUs (AMD EPYC, Intel Xeon).", "rev-vdW-DF2 single point on a slab, with a search for lower electronic states, 3 runs (72 to 74 atoms): 15 to 289 s each on 16 vCPUs (AMD EPYC).", "r²SCAN+rVV10 single point on a slab, with a search for lower electronic states, 2 runs (72 to 74 atoms): 139 to 163 s each on 16 vCPUs (AMD EPYC).", "optB88-vdW single point on a slab, with a search for lower electronic states, 2 runs (72 to 74 atoms): 33 to 46 s each on 16 vCPUs (AMD EPYC).", "RPBE single point on a slab, with a search for lower electronic states, 2 runs (72 to 74 atoms): 38 to 55 s each on 16 vCPUs (AMD EPYC, Intel Xeon).", "rev-vdW-DF2 force constants of an adsorbate by finite differences in the DFT code (74 atoms): 157 s on 16 vCPUs (AMD EPYC)."]}